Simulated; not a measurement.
{"series": "Loss of NHtBu from M(NHtBu)(OMe)3 as a radical, in the gas", "what_changes": "the central atom, M", "about": "These values are gathered from the members' own records, and the series may have further members that aren't given here. A pair of members is compared in the methods that have both. The methods disagree on it if two put it in opposite orders, each by more than any stated margin, and it's otherwise too close to tell if one is within that margin. Signs are counted likewise. A percentage is null where the mean size is within the margin. Agreement between methods doesn't show that they're right.", "quantities": [{"quantity": "the reaction's enthalpy at 298 K, in kJ/mol", "methods_and_checks": [{"for": ["Ti(NHtBu)(OMe)3", "Zr(NHtBu)(OMe)3", "Hf(NHtBu)(OMe)3"], "about": "Single points, in Gaussian bases, on PBE0-D3(BJ) structures, with shared vibrational and spin–orbit terms. CCSD(T) is in a triple-zeta basis, with MP2's correction to quadruple zeta. A member may never have been made. The check that follows covers only the members that are marked as within it. On 30 measured transition metals' bond enthalpies (nearly all to F, Cl or methyl, and none of them to Zr or Hf), ωB97M-V is off by a mean of 18 kJ/mol (4.8%), and passes the marks that were set beforehand."}, {"for": ["Si(NHtBu)(OMe)3"], "about": "Single points, in Gaussian bases, on PBE0-D3(BJ) structures, with shared vibrational and spin–orbit terms. CCSD(T) is in a triple-zeta basis, with MP2's correction to quadruple zeta. A member may never have been made. The check that follows covers only the members that are marked as within it. On 36 measured main-group bond enthalpies (nearly all to H, halogens or alkyls, and none of them to Ga or In), ωB97M-V is off by a mean of 10 kJ/mol (3.1%), and passes the marks that were set beforehand."}], "members": [{"member": "Ti(NHtBu)(OMe)3", "ωB97M-V": 307.4, "PBE0-D3(BJ)": 309.2, "r²SCAN-D4": 323.8, "ωB97M(2)": 325.5, "CCSD(T)": 331.2}, {"member": "Zr(NHtBu)(OMe)3", "ωB97M-V": 387.9, "PBE0-D3(BJ)": 373.4, "r²SCAN-D4": 363.9, "ωB97M(2)": 388.5, "CCSD(T)": 390.0}, {"member": "Hf(NHtBu)(OMe)3", "ωB97M-V": 410.6, "PBE0-D3(BJ)": 392.1, "r²SCAN-D4": 383.3, "ωB97M(2)": 411.5, "CCSD(T)": 411.8}, {"member": "Si(NHtBu)(OMe)3", "ωB97M-V": 468.8, "PBE0-D3(BJ)": 438.8, "r²SCAN-D4": 424.9, "ωB97M(2)": 464.7, "CCSD(T)": 462.1}], "agreement": {"margin": 4.0, "all methods": {"on_each_member's_sign": {"agree": 4, "disagree": 0}, "on_each_pair's_order": {"agree": 6, "disagree": 0}}, "PBE0-D3(BJ) against ωB97M-V": {"on_each_member's_sign": {"agree": 4, "disagree": 0}, "on_each_pair's_order": {"agree": 6, "disagree": 0}, "mean_difference": -15.3, "mean_absolute_difference_as_percent_of_the_mean_size": 4.1, "mean_absolute_difference_in_changes_between_members_as_percent_of_their_mean_size": 19.6}, "r²SCAN-D4 against ωB97M-V": {"on_each_member's_sign": {"agree": 4, "disagree": 0}, "on_each_pair's_order": {"agree": 6, "disagree": 0}, "mean_difference": -19.7, "mean_absolute_difference_as_percent_of_the_mean_size": 7.1, "mean_absolute_difference_in_changes_between_members_as_percent_of_their_mean_size": 36.3}, "ωB97M(2) against ωB97M-V": {"on_each_member's_sign": {"agree": 4, "disagree": 0}, "on_each_pair's_order": {"agree": 6, "disagree": 0}, "mean_difference": 3.88, "mean_absolute_difference_as_percent_of_the_mean_size": 1.5, "mean_absolute_difference_in_changes_between_members_as_percent_of_their_mean_size": 13.2}, "CCSD(T) against ωB97M-V": {"on_each_member's_sign": {"agree": 4, "disagree": 0}, "on_each_pair's_order": {"agree": 6, "disagree": 0}, "mean_difference": 5.1, "mean_absolute_difference_as_percent_of_the_mean_size": 2.1, "mean_absolute_difference_in_changes_between_members_as_percent_of_their_mean_size": 18.2}}}, {"quantity": "the length of the bond that breaks, in Å", "methods_and_checks": ["Relaxed in PBE0-D3(BJ), in the DFT code. On 33 measured gas-phase bond lengths, PBE0-D3(BJ) is off by a mean of 0.009 Å (0.5%), and passes the marks that were set beforehand."], "members": [{"member": "Ti(NHtBu)(OMe)3", "PBE0-D3(BJ)": 1.889}, {"member": "Zr(NHtBu)(OMe)3", "PBE0-D3(BJ)": 2.05}, {"member": "Hf(NHtBu)(OMe)3", "PBE0-D3(BJ)": 2.037}, {"member": "Si(NHtBu)(OMe)3", "PBE0-D3(BJ)": 1.695}]}]}